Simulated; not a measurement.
{"formula": "NaNi2(SeO4)2(OH)·H2O", "space_group": "Cm", "property": "orbital make-up of the electronic states", "method": {"name": "r²SCAN+U (U = 2.4 eV on Ni), with Löwdin's projections of the states", "program": "our DFT code", "known_error": "In our tests on eleven compounds of Cr to Ni, VASP's U, which acts on other orbitals than our DFT code's, gave the d states 1 to 9 points more of the valence edge, in one made the lowest empty state another band's, and moved the d states' centre up by up to 0.4 eV and the anion's p down by up to 0.6 in the five where those were compared, while another choice of orbitals often changes a share by 10 to 60% of itself."}, "notes": ["Our DFT code projects the states on free atoms' orbitals, made orthogonal by Löwdin's method, and our own script averages over energy, so counts and shares are approximate.", "A shell's centre is the mean energy of the middle 80% of its filled states, over all its element's atoms, and its marks are the means around their 10% and 90% points. Its count includes its share of the bonds, so a formally empty shell has one too.", "What a shell has below the lowest energy that is counted, as in the 2s bands of N, O and F, is left out, so its count can be short.", "Energies are from the valence-band top, and states are counted down to −12 eV. A shell may have gaps between its marks, so its centre is a mean and needn't be a level. Weight in a distant band can pull a mark far out, and the centre too.", "The U lowers the filled states of the shell that it acts on and raises the empty ones, so these figures depend on its size.", "The shares of the highest filled and the lowest empty state are means over any states that are degenerate with them. Those within 0.3 eV can differ, since a flatter band nearby can outweigh that state.", "These states are calculated without spin–orbit coupling, which would split Se 4p.", "The remaining notes are on the crystal's structure and ground state.", "In our tests on oxides of divalent Mn or Ni, the gap in r²SCAN with a U was mostly too narrow, by up to 1.8 eV.", "r²SCAN+U can choose the wrong magnetic order, or give one to a crystal that really has none."], "caution": "Some of these results are doubtful; see the notes after them.", "structure": {"cell": {"a": 8.864, "b": 6.255, "c": 7.509, "beta": 114.67}, "sites": [["Na", "2a", -0.0011, 0, -0.0007], ["Ni", "4b", 0.248, 0.248, 0.5013], ["H", "2a", 0.1837, 0, 0.7212], ["H", "2a", 0.8109, 0, 0.2739], ["H", "2a", 0.9849, 0, 0.4896], ["Se", "2a", 0.4129, 0, 0.2082], ["Se", "2a", 0.5852, 0, 0.7924], ["O", "2a", 0.1484, 0, 0.58], ["O", "2a", 0.2664, 0, 0.9889], ["O", "2a", 0.3189, 0, 0.3624], ["O", "2a", 0.6806, 0, 0.6397], ["O", "2a", 0.7316, 0, 0.0122], ["O", "2a", 0.8471, 0, 0.4161], ["O", "4b", 0.0295, 0.2835, 0.2497], ["O", "4b", 0.4689, 0.2167, 0.7506]], "relaxed_in": "r²SCAN+U (U = 2.4 eV on Ni)", "starting_structure": "a calculated one from the Materials Project"}, "values": {"filled_shells": {"Ni 3d": {"electrons_per_atom": 8.2, "centre_eV": -2.3, "lower_mark_eV": -5.0, "upper_mark_eV": -0.7}, "H 1s": {"electrons_per_atom": 0.3, "centre_eV": -7.04, "lower_mark_eV": -8.0, "upper_mark_eV": -3.9}, "Se 4p": {"electrons_per_atom": 1.4, "centre_eV": -5.96, "lower_mark_eV": -7.0, "upper_mark_eV": -3.3}, "O 2p": {"electrons_per_atom": 5.0, "centre_eV": -3.11, "lower_mark_eV": -6.9, "upper_mark_eV": -0.9}}, "shares_within_0.3_eV_of_the_valence_band_top_percent": {"O 2p": 68, "Ni 3d": 29, "the rest": 3}, "shares_within_0.3_eV_of_the_conduction_band_bottom_percent": {"O 2p": 26, "Ni 3d": 16, "H 1s": 2, "the rest": 56}, "shares_of_the_highest_filled_state_percent": {"O 2p": 69, "Ni 3d": 28, "the rest": 2}, "shares_of_the_lowest_empty_state_percent": {"O 2p": 24, "Ni 3d": 10, "H 1s": 2, "the rest": 64}}, "ground_state": {"method": "r²SCAN+U", "program": "our DFT code", "energy_above_hull_meV_per_atom": 0, "magnetic_order": "antiferromagnetic"}, "notes_on_the_results": {"notes": ["The rest of the states lies in shells that aren't named, such as most elements' outer s, or in no orbital, as between the atoms. At the conduction-band bottom it is so large that the named shells are a poor description. Most metals' empty p shells aren't projected on, so their neighbours' counts and shares take in part of that weight."]}, "run_times": {"this_property": ["Our DFT code, r²SCAN+U single point with density of states (36 atoms, 60 k-points, 528-point k-mesh for the density of states, spin-polarised): 7.8 min on 16 vCPUs (AMD EPYC)."]}}